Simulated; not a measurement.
{"formula": "Ni2GaGe3", "space_group": "C222_1", "property": "relaxed structure and formation energy", "method": {"name": "r²SCAN", "program": "dft", "known_error": "On alloys and other crystals with few anions or none in our tests, it missed measured formation enthalpies by 0.05 eV per atom and volumes by 1.5% on average. Its competing phases and elements may have used any of our builds. Put on one zero, their energies agreed within 0.13 meV per atom in nine of ten, but about one magnetic run in fifty ended in another state."}, "notes": ["A learned potential took the relaxation's first steps, and DFT finished it. No distortion of lower symmetry was looked for, except any that an order of spins or orbitals brings, so the crystal may be unstable against one.", "The hull is built from a list of measured and predicted phases of these elements, in the same method. Most of those were relaxed by a learned potential and then loosely by DFT, which in a few left the potential's cell as it was.", "In our tests the cohesive energies of 22 transition metals missed by 0.4 eV per atom on average, and a compound carries its elements' errors in proportion.", "The states at the Fermi level are averaged over about 0.1 eV.", "A label such as Ni1 counts that element's sites, in the structure's order.", "The formation energy is relative to ferromagnetic fcc Ni, α-Ga and diamond Ge.", "Our list of phases has no other structure of this formula, so none was compared.", "The relaxed crystal is itself among the listed phases, one from the Materials Project."], "values": {"formation_energy_eV_per_atom": -0.184, "energy_above_hull_meV_per_atom": 52, "cohesive_energy_eV_per_atom": 4.15, "band_gap_eV": 0.0, "states_at_fermi_level_per_eV_per_atom": 0.23, "unenhanced_sommerfeld_coefficient_mJ_per_K2_per_mol_of_atoms": 0.54, "density_g_per_cm3": 7.73, "volume_Å3_per_atom": 14.5, "magnetic_order": "none", "dimensions_of_bonding": 3, "is_polar": false, "nearest_neighbours_Å": {"Ni–Ge": 2.46, "Ni–Ga": 2.47}, "neighbours": {"Ni1": "6 Ge (2 at 2.46, 2 at 2.47 and 2 at 2.50 Å), 2 Ga at 2.48 Å and 1 Ni at 2.49 Å", "Ni2": "6 Ge (2 at 2.46, 2 at 2.49 and 2 at 2.50 Å), 2 Ga at 2.47 Å and 1 Ni at 2.49 Å", "Ga": "4 Ni (2 at 2.47 and 2 at 2.48 Å) and 6 Ge at 2.76 to 2.85 Å", "Ge1": "4 Ni (2 at 2.46 and 2 at 2.49 Å), 2 Ge at 2.83 Å and 4 Ga (1 at 2.83, 2 at 2.84 and 1 at 2.85 Å)", "Ge2": "4 Ni (1 at 2.46, 1 at 2.47 and 2 at 2.50 Å), 2 Ge at 2.51 and 2.83 Å and 1 Ga at 2.76 Å"}, "shortest_distances_of_other_pairs_Å": {"Ga–Ga": 3.99}, "lowest_mixture_of_other_formulas": [{"formula": "NiGe", "space_group": "Pnma", "share_of_atoms": 0.444, "formation_energy_eV_per_atom": -0.263, "structure_is_from": "the Materials Project"}, {"formula": "Ni2Ga3", "space_group": "P-3m1", "share_of_atoms": 0.278, "formation_energy_eV_per_atom": -0.426, "structure_is_from": "the Materials Project"}, {"formula": "Ge", "share_of_atoms": 0.278}], "energy_above_that_mixture_meV_per_atom": 52}, "structure": {"cell": {"a": 5.682, "b": 10.786, "c": 5.677}, "sites": [["Ni", "4b", 0, 0.1337, 0.25], ["Ni", "4b", 0, 0.365, 0.25], ["Ga", "4a", 0.2531, 0, 0], ["Ge", "4a", 0.7543, 0, 0], ["Ge", "8c", 0.1559, 0.2534, 0.5934]], "relaxed_in": "r²SCAN", "before_relaxation": {"source": "a calculated one from the Materials Project", "space_group": "C222_1", "cell": {"a": 5.744, "b": 10.877, "c": 5.74}, "sites": [["Ni", "4b", 0, 0.1341, 0.25], ["Ni", "4b", 0, 0.3657, 0.25], ["Ga", "4a", 0.2497, 0, 0], ["Ge", "4a", 0.7502, 0, 0], ["Ge", "8c", 0.1566, 0.2505, 0.5932]]}}, "notes_on_the_results": {"notes": ["No lower state came from starting with parallel spins."]}, "run_times": {"relaxation_and_ground_state": ["The learned potential PET-OMat, first guess at the structure, which DFT may not use (12 atoms): 7 s on 4 vCPUs (Intel Xeon).", "r²SCAN single point, 5 runs (12 atoms): from 13 s (200 k-points, light settings) to 1.9 min (200 k-points, spin-polarised, light settings) on 4 vCPUs (Intel Xeon), summing to 4.0 min.", "r²SCAN relaxation, 2 runs (12 atoms): 27 s (240 k-points, 6 steps) and 61 s (560 k-points, 4 steps) on 4 vCPUs (AMD EPYC 9R45).", "r²SCAN single point with band energies (12 atoms, 256 k-points, bands at 207 k-points): 44 s on 4 vCPUs (AMD EPYC 9R45).", "Together these used 25 vCPU-minutes."]}}